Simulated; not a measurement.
{"formula": "Fr2AgPuBr6", "space_group": "Fm-3m", "property": "magnetic ground state among collinear orders", "method": {"name": "r²SCAN+rVV10", "program": "dft", "known_error": "On compounds of Ce, Yb and the actinides in our tests, it told rightly whether a magnet has a net moment or is an antiferromagnet in 29 of 41, and gave moments to 30 of 43 that have no magnetic order."}, "notes": ["The moments are spins alone, and a site's is that within a sphere whose radius is about 0.4 of its atom's shortest bond.", "The values with spin–orbit coupling rest on a further run, with no atom moved and the spins started along c. All the others leave it out. A small change in an actinide's spin doesn't show that the coupling matters little.", "Nearly all the compounds of Fr from which the hull is built are copies of like elements' compounds, so a missing competing phase is likelier than usual.", "A partly filled 5f shell has several states in r²SCAN, and a calculation can end in one that is up to 0.1 eV per atom above the lowest, with another gap and another ranking of the magnetic orders.", "The moments on plutonium are the spins alone, without the orbital moment, which opposes the spin and is usually as large or larger. The real moments on plutonium, and their order, may be quite different, or they may vanish. With five 5f electrons plutonium's real moment is about 1 μB at most, and with six it is zero, so a larger spin here doesn't mean a larger real moment.", "r²SCAN puts the filled 5f levels of plutonium too high and the empty ones too low, so the real gap may be much wider than r²SCAN's, as it was by 1.5 to 2 eV in our tests of three dioxides.", "With spin–orbit coupling a gap in r²SCAN+rVV10 is usually too narrow, so it needn't be nearer the real one than the gap without."], "caution": "Some of these results are doubtful; see the notes after them.", "structure": {"cell": {"a": 11.316}, "sites": [["Fr", "8c", 0.25, 0.25, 0.25], ["Ag", "4a", 0, 0, 0], ["Pu", "4b", 0.5, 0.5, 0.5], ["Br", "24e", 0.2486, 0, 0]], "relaxed_in": "r²SCAN+rVV10", "starting_structure": "a guess, made by putting other elements into another crystal's structure, with its cell estimated from like compounds, by learned potentials and a fit to DFT's volumes"}, "values": {"magnetic_order": "ferromagnetic", "kind_of_order_is_decided_in_this_method": false, "net_moment_μB_per_formula_unit": 5.0, "magnetisation_T": 0.16, "site_moments_μB": {"Pu": 4.79}, "with_spin_orbit": {"sizes_of_spin_moments_μB": {"Pu": 4.63}, "net_spin_moment_μB_per_formula_unit": 4.86}, "without_it_on_the_same_k_points": {"sizes_of_spin_moments_μB": {"Pu": 4.79}, "net_spin_moment_μB_per_formula_unit": 5.0}, "list_of_orders_from_another_structure_or_filling": [{"order": "spins opposed in 2/3 of the Pu–Pu pairs at 7.99 Å", "energy_meV_per_magnetic_atom": -495}, {"order": "spins opposed in half of the Pu–Pu pairs at 7.99 Å", "energy_meV_per_magnetic_atom": -10.2}, {"order": "parallel spins", "energy_meV_per_magnetic_atom": 0}]}, "ground_state": {"method": "r²SCAN+rVV10", "program": "dft", "energy_above_hull_meV_per_atom": 0}, "notes_on_the_results": {"notes": ["By their coarse meshes of k-points, the list's energies can be several meV off.", "The magnetic order is undecided, since an order that lay near or below parallel spins in rougher runs has no final run on this structure. The values are for the lowest that has one.", "This is the lowest state found from seven collinear starts. The list's distances and energies, per Pu, are from rougher runs with fewer k-points, on the structure to which parallel spins first relaxed. With the two compared states relaxed and with the full k-points, the best other state lies 2.3 meV per Pu higher. In the list, the states at −10.2 and 0 are metals.", "Parallel spins gain 501 meV per Pu on leaving the crystal's symmetry, under which the electrons share a degenerate level's orbitals equally. That comes from filling some of those orbitals rather than others, together with the distortion, and mostly from the filling if the atoms hardly move.", "Spin–orbit coupling, which the search of orders leaves out, splits an f shell's levels by itself, so the real crystal may gain nothing by distorting.", "A distortion to a lower symmetry shifts atoms by up to 0.02 Å, which is averaged out in the structure that is given.", "Another order, which lay 10.2 meV per Pu below parallel spins in the rougher runs, has no final run on this state's structure. So their lead may be smaller.", "The list is from before parallel spins gained 501 meV per Pu, so its differences hold much of that gain, and aren't couplings of the spins.", "A run with spin–orbit coupling can settle in several states, so it was started both afresh and from the saved density of a run without the coupling. The start from the density gives the values with the coupling, since it ended 170 meV per Pu atom below the fresh start, which had a gap of 0.24 eV. These starts can't rule out a still lower state. Each run that read the density was on the DFT code, and its time includes a repeat of the run that saved it."]}}